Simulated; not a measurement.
{"formula": "Sr2ZnBiP", "space_group": "P2_1/m", "property": "point defect", "of": {"defect": "Sr on Zn's site"}, "method": {"name": "r²SCAN+rVV10 supercell at one k-point, searched from several starting structures in PBEsol, corrected for its size, and set against HSE06's band edges", "program": "VASP 6.6.1, with our DFT code for the band edges and the permittivity, and pydefect 0.10.1 for the correction"}, "notes": ["Charges from +2 to −2 were calculated, in a supercell of 50 atoms whose images lie 11.2 Å apart. There, at one mean-value k-point, away from Γ, VASP relaxed 17 defect structures with PBEsol, and then, with r²SCAN+rVV10, the best at each charge that the defect held. A relaxation stops, often at its first step in the second functional, once it is predicted to gain under 4 meV more in the first or 8 meV in the second, and that gain is counted. One that runs out of steps may have up to 50 meV left. The size correction (after Kumagai and Oba) uses a static permittivity of 13 to 20 by axis.", "An electron that might trap itself beside it wasn't sought. Only the nearest neighbours are listed, so longer bonds may be left out.", "The remaining notes are on the crystal's structure and ground state.", "Without spin–orbit coupling, the gap in r²SCAN+rVV10 of a compound of Pb, Bi or Po can be far wider than the real one, as it is in PbTe and Bi₂Te₃.", "With spin–orbit coupling a gap in r²SCAN+rVV10 is usually too narrow, so it needn't be nearer the real one than the gap without."], "caution": "Some of these results are doubtful; see the notes after them.", "structure": {"cell": {"a": 7.585, "b": 4.484, "c": 9.378, "beta": 106.74}, "sites": [["Sr", "2e", 0.1946, 0.25, 0.3932], ["Sr", "2e", 0.2259, 0.25, 0.9733], ["Zn", "2e", 0.5191, 0.25, 0.74], ["Bi", "2e", 0.6938, 0.25, 0.3014], ["P", "2e", 0.8286, 0.25, 0.8235]], "relaxed_in": "r²SCAN+rVV10", "starting_structure": "a calculated one from the Alexandria database"}, "values": {"host_band_gap_eV": 0.84, "stable_charges": [0], "transition_levels": [], "formation_energy_with_fermi_level_at_valence_band_top_eV": {"0": 1.77}, "formation_energy_with_fermi_level_in_mid_gap_eV": 1.77, "growth_for_these_energies": {"favours_the_defect": "most", "chemical_potentials_from_elements_at_0_K_eV": {"Sr": -1.53, "Zn": -0.12}, "in_equilibrium_with": ["solid Sr₂ZnP₂ from Alexandria", "solid SrZn₂P₂ from the Materials Project"]}}, "ground_state": {"method": "r²SCAN+rVV10", "program": "our DFT code", "energy_above_hull_meV_per_atom": 3, "magnetic_order": "none"}, "notes_on_the_results": {"notes": ["Aligned by the mean electrostatic potential, HSE06's valence-band top lies 0.18 eV below r²SCAN+rVV10's, and its conduction-band bottom 0.12 eV above r²SCAN+rVV10's, whose gap is 0.54 eV with the supercell's settings. These values leave out spin–orbit coupling, which narrows the ground state's gap by 0.14 eV. Unless it is said below, a deep level stays put while those edges move, so its depth changes by that edge's shift.", "The defect is neutral at every Fermi level, with no level in the gap.", "At a charge of 0, it has 1 P at 2.78 Å, 3 Bi at 3.20 to 3.48 Å and 1 Sr at 3.24 Å, where Zn had 1 P at 2.25 Å and 2 Bi at 2.73 Å, and lies 1.3 Å off the site.", "These energies put the crystal 3 meV per atom above its competing phases of other formulas, which is within the functional's error, so it is taken as level with them, which narrows the chemical potentials' range or fixes them.", "With the Fermi level at the valence-band top, the formation energy is 3.60 eV at a charge of +2. By these runs that charge is never stable, and in a larger cell the defect may not keep it."], "on_the_method": {"known_error": "This sort of defect wasn't checked systematically, but donors' levels deeper than 0.1 eV were 0.4 eV from measured ones on average, and anion vacancies' 0.6 eV; formation energies were 0.5 eV off for Schottky and Frenkel pairs, nearly all in halides, and a like calculation of neutral oxygen vacancies was 0.8 eV off."}}, "run_times": {"this_property": ["Our DFT code, r²SCAN single point, 2 runs (10 atoms): 10 s (36 k-points) and 22 s (120 k-points) on 4 vCPUs (AMD EPYC).", "Our DFT code, r²SCAN single point with band energies (10 atoms, 72 k-points, bands at 134 k-points): 13 s on 16 vCPUs (AMD EPYC).", "Our DFT code, r²SCAN single point with band energies, 2 runs (10 atoms, 72 k-points): 16 s (bands at 16 k-points) and 16 s (bands at 15 k-points) on 4 vCPUs (AMD EPYC).", "Our DFT code, HSE06 single point with band energies (10 atoms, 50 k-points, bands at 1 k-point): 1.7 min on 16 vCPUs (AMD EPYC).", "Our DFT code, r²SCAN single point with band energies (10 atoms, 72 k-points, bands at 4 k-points): 19 s on 4 vCPUs (Intel Xeon).", "Our DFT code, r²SCAN DFPT Γ-point phonons, permittivity and Born charges with their ground state (10 atoms, 120 k-points, further k-points of its own for the field's response): 1.9 min on 16 vCPUs (AMD EPYC).", "pydefect, finite-size charge corrections, 14 runs: 2 s each on 4 vCPUs, summing to 28 s.", "Its runs, timed or not, include those on the perfect crystal, and any on an element, but not those behind its hull of competing phases."]}}